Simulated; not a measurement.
{"formula": "BiAlTeO6", "space_group": "P-31c", "property": "Seebeck coefficient against doping and temperature", "of": {"carriers": "holes"}, "method": {"name": "Boltzmann equation at a constant relaxation time, on r²SCAN's bands with spin–orbit coupling", "program": "The DFT code and BoltzTraP2 26.3.1", "known_error": "In our only tests with gaps over 1 eV in r²SCAN, on three oxides and TiCoSb, whose gaps reach 2.2 eV, it fell short of all 14 measured coefficients, typically by a third. Our checks add no k-points between the lines that a note describes, so a value can occasionally be off by several times what they show, above all where many bands cross near an edge, as in a supercell."}, "notes": ["Each mass is that of one parabolic band with as many holes and the same conductivity or Seebeck coefficient.", "The values without an axis are for grains of all orientations side by side.", "While one sign of carrier conducts, the coefficient depends on how the relaxation time changes with energy, and not on its length. The second set of values has scattering in proportion to the density of states, which in doped crystals missed measurements by more, nearly always falling short, and sometimes had the wrong sign.", "Doping only moves the Fermi level in the static crystal's bands, which is crude at 10²¹ per cm³. Phonon drag and polarons are left out, and whether the crystal can be so doped or so heated isn't calculated.", "The remaining notes are on the crystal's structure and ground state.", "With spin–orbit coupling a gap in r²SCAN is usually too narrow, so it needn't be nearer the real one than the gap without."], "structure": {"cell": {"a": 5.078, "c": 10.037}, "sites": [["Bi", "2b", 0, 0, 0], ["Al", "2c", "1/3", "2/3", 0.25], ["Te", "2d", "2/3", "1/3", 0.25], ["O", "12i", 0.0024, 0.3749, 0.1447]], "relaxed_in": "r²SCAN", "starting_structure": "a calculated one from the Alexandria database"}, "values": {"net_doping_per_cm3": [1e+18, 1e+19, 1e+20, 1e+21], "seebeck_coefficient_microvolt_per_K": {"300 K": [498, 303, 130, 57], "600 K": [606, 409, 224, 107], "900 K": [683, 485, 294, 142]}, "seebeck_coefficient_with_scattering_by_density_of_states_microvolt_per_K": {"300 K": [446, 252, 85, -3], "600 K": [533, 336, 149, 20], "900 K": [591, 393, 201, 53]}, "seebeck_coefficient_by_axis_microvolt_per_K": {"a": {"300 K": [498, 302, 129, 54], "600 K": [604, 407, 222, 106], "900 K": [680, 483, 292, 141]}, "c": {"300 K": [498, 303, 131, 59], "600 K": [608, 411, 226, 108], "900 K": [685, 488, 297, 144]}}, "conductivity_over_relaxation_time_1e18_per_ohm_m_s": {"300 K": [0.043, 0.42, 4.0, 31], "600 K": [0.038, 0.38, 3.7, 30], "900 K": [0.034, 0.34, 3.3, 28]}, "conductivity_over_relaxation_time_by_axis_1e18_per_ohm_m_s": {"a": {"300 K": [0.034, 0.34, 3.2, 23], "600 K": [0.03, 0.3, 2.9, 23], "900 K": [0.026, 0.26, 2.5, 21]}, "c": {"300 K": [0.06, 0.6, 5.7, 46], "600 K": [0.055, 0.54, 5.3, 44], "900 K": [0.049, 0.49, 4.8, 41]}}, "fermi_level_below_the_valence_band_top_eV": {"300 K": [-0.09, -0.02, 0.06, 0.26], "600 K": [-0.23, -0.11, 0.03, 0.24], "900 K": [-0.41, -0.23, -0.04, 0.2]}, "conductivity_mass_in_electron_masses": {"300 K": [0.66, 0.67, 0.7, 0.91], "600 K": [0.74, 0.74, 0.77, 0.95], "900 K": [0.83, 0.84, 0.86, 1.0]}, "seebeck_mass_in_electron_masses": {"300 K": [1.0, 1.0, 1.1, 1.9], "600 K": [1.2, 1.2, 1.3, 2.0], "900 K": [1.4, 1.4, 1.5, 1.9]}, "highest_power_factor_over_relaxation_time_1e10_W_per_m_K2_s": {"300 K": 9.9, "600 K": 34, "900 K": 57}, "doping_at_that_power_factor_per_cm3": {"300 K": 1e+21, "600 K": 1e+21, "900 K": 1e+21}, "seebeck_coefficient_at_that_power_factor_microvolt_per_K": {"300 K": 57, "600 K": 107, "900 K": 142}, "with_a_coefficient_of_at_least_100_microvolt_per_K": {"highest_power_factor_over_relaxation_time_1e10_W_per_m_K2_s": {"300 K": 6.8}, "doping_at_that_power_factor_per_cm3": {"300 K": 1e+20}, "seebeck_coefficient_at_that_power_factor_microvolt_per_K": {"300 K": 125}}, "gap_of_these_bands_eV": 2.58}, "ground_state": {"method": "r²SCAN", "program": "dft", "energy_above_hull_meV_per_atom": 0, "magnetic_order": "none"}, "notes_on_the_results": {"notes": ["The bands have a gap of 2.58 eV, against a gap of 3.00 eV without spin–orbit coupling.", "Within 0.3 eV of their top, the valence bands have maxima at a point near k = (0.33, 0.33, 0.31) (2 valleys) and at Γ (one valley, 0.21 eV lower). Here k is in the reciprocal axes of the conventional cell. Valleys with a barrier of under 15 meV between them count as one. Where two bands cross, the interpolation can make the crossing look like a valley.", "The sums count the calculated bands' states within 1.2 eV of the band edges, with BoltzTraP2's limit on the Fermi function's argument (fd._FD_XMAX) set to 60. For the second set, our script finds the mean squared velocity at each energy in bins of 0.005 meV, on up to eight randomly shifted k-meshes.", "BoltzTraP2 interpolated the bands from 399 k-points that symmetry leaves distinct, and misses further points near the edges by about 1 meV. The crystal's lattice planes lie up to 10.0 Å apart, so each k-point near a band edge was put on a line of 16 across the zone, at right angles to those planes. As a check, the sums were repeated with lines of half as many, and with a Fourier series that is smoother from one line to the next, each time with other random shifts. That changes the given tables of Seebeck coefficients and conductivities by 3% or less, with a coefficient's size taken as at least 86 μV/K and at most 500.", "The highest power factor is sought among the dopings of 10¹⁷ to 10²¹ per cm³ that give the coefficient the carriers' own sign, and leave the Fermi level within 0.5 eV of the gap. At 300, 600 and 900 K it is still rising at one of those limits. At 300 K its coefficient is under 100 μV/K in size, so the carriers' own conduction of heat would leave a poor thermoelectric.", "The remaining notes are on the crystal's structure and ground state.", "Without spin–orbit coupling, a wide gap in r²SCAN of an oxide of Bi is typically within about 10% of the measured edge of absorption."]}, "run_times": {"this_property": ["r²SCAN+SOC single point with band energies, 3 runs (18 atoms, 48 k-points): from 15 s (bands at 18 k-points) to 45 s (bands at 106 k-points) on 16 vCPUs (Intel Xeon), summing to 83 s.", "r²SCAN+SOC single point with band energies, 2 runs (18 atoms, 48 k-points, bands at 137 k-points): 42 to 67 s each on 16 vCPUs (Intel Xeon).", "BoltzTraP2, band interpolation and Boltzmann transport, 3 runs (18 atoms, 5 bands): from 11 s to 15 s (both of those: 399 irreducible k-points) on 4 vCPUs (AMD EPYC), summing to 40 s.", "BoltzTraP2, band interpolation and search for valleys (18 atoms, 5 bands, 131 irreducible k-points): 3 s on 4 vCPUs (AMD EPYC).", "Together these used 54 vCPU-minutes."]}}